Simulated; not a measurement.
{"formula": "Pb5O4(SO4)", "space_group": "P2_1/c", "property": "point defect", "of": {"defect": "N on O's site", "site": ["O", "4e", 0.3741, 0.0863, 0.2808]}, "method": {"name": "r²SCAN supercell at one k-point, searched from several starting structures in PBEsol, corrected for its size, and set against HSE06's band edges", "program": "VASP 6.6.1, with our DFT code for the band edges and the permittivity, and pydefect 0.10.1 for the correction", "known_error": "Twenty-four acceptors' levels were 0.26 eV from measured ones on average, and mostly too deep; formation energies were 0.5 eV off for Schottky and Frenkel pairs, nearly all in halides, and a like calculation of neutral oxygen vacancies was 0.8 eV off."}, "notes": ["The band edges are HSE06's, by our DFT code, 3.4 eV apart. Aligned by the mean electrostatic potential, HSE06's valence-band top lies 0.39 eV below r²SCAN's, and its conduction-band bottom 0.16 eV above r²SCAN's, whose gap is 2.89 eV with the supercell's settings. These values leave out spin–orbit coupling, which narrows the ground state's gap by 0.13 eV. Unless it is said below, a deep level stays put while those edges move, so its depth changes by that edge's shift.", "The remaining notes are on the crystal's structure and ground state.", "The gap in r²SCAN is typically 20 to 30% too narrow, by our tests.", "With spin–orbit coupling a gap in r²SCAN is usually too narrow, so it needn't be nearer the real one than the gap without."], "caution": "Some of these results are doubtful; see the notes after them.", "structure": {"cell": {"a": 7.324, "b": 11.988, "c": 11.62, "beta": 91.23}, "sites": [["Pb", "4e", 0.1039, 0.2382, 0.3824], ["Pb", "4e", 0.1226, 0.5901, 0.8925], ["Pb", "4e", 0.1363, 0.5856, 0.3804], ["Pb", "4e", 0.3764, 0.7484, 0.6184], ["Pb", "4e", 0.3772, 0.0618, 0.6156], ["S", "4e", 0.3579, 0.0988, 0.1527], ["O", "4e", 0.1331, 0.7325, 0.4929], ["O", "4e", 0.1319, 0.0841, 0.4902], ["O", "4e", 0.1422, 0.668, 0.2107], ["O", "4e", 0.2025, 0.1757, 0.1259], ["O", "4e", 0.3244, -0.0104, 0.0993], ["O", "4e", 0.3741, 0.0863, 0.2808], ["O", "4e", 0.3904, 0.5946, 0.005], ["O", "4e", 0.4709, 0.6514, 0.3887]], "relaxed_in": "r²SCAN", "starting_structure": "a measured one from the Crystallography Open Database"}, "values": {"stable_charges": null, "transition_levels": null, "formation_energy_with_fermi_level_at_valence_band_top_eV": null, "formation_energy_with_fermi_level_in_mid_gap_eV": null}, "ground_state": {"method": "r²SCAN", "program": "our DFT code", "energy_above_hull_meV_per_atom": 0, "magnetic_order": "none"}, "notes_on_the_results": {"notes": ["Charges from +3 to −1 were calculated, in a supercell of 112 atoms whose images lie 13.6 Å apart. There, at one mean-value k-point, away from Γ, VASP relaxed 21 defect structures with PBEsol, and then, with r²SCAN, the best at each charge that the defect held. A relaxation stops, often at its first step in the second functional, once it is predicted to gain under 4 meV more in the first or 8 meV in the second, and that gain is counted. One that runs out of steps may have up to 50 meV left. The size correction (after Kumagai and Oba) uses a static permittivity of 14 to 22 by axis. Of three sites it is on the one that is lowest at a charge of −1, by 0.24 and 0.39 eV in PBEsol. Its other charges were started only there, and on another site its levels may differ. Of the eight sites that O has, only three were calculated.", "The defect's levels aren't settled, since at a charge of −1 a run didn't finish or didn't settle.", "The study goes on without counting those runs of the defect, so none of the numbers below is settled. As the Fermi level rises through the gap, the defect's charge goes from +3 to +1, then 0, then −1. (+3/+1) lies 0.61 eV above the valence-band top and 2.83 eV below the conduction-band bottom. It takes more than one electron at once, but there the charge +2 lies 0.04 eV higher, so near that a negative U isn't shown. (+1/0) lies 0.81 eV above the valence-band top and 2.63 eV below the conduction-band bottom. (0/−1) lies 1.17 eV above the valence-band top and 2.27 eV below the conduction-band bottom.", "At a charge of −1, it has 1 S at 1.54 Å, where O had 1 S at 1.50 Å. At a charge of 0, with one unpaired electron and 59% of the atoms' spin on one N, it has 1 S at 1.58 Å, where O had 1 S at 1.50 Å. At a charge of +1, it has 1 S at 1.60 Å and 1 Pb at 2.10 Å, where O had 1 S at 1.50 Å, and lies 2.1 Å off the site, and one O atom has moved 2.0 Å towards the defect's site. At a charge of +3, it has 1 S at 1.67 Å and 2 Pb at 2.25 Å, where O had 1 S at 1.50 Å, and lies 2.0 Å off the site, and one O atom has moved 1.9 Å towards the defect's site.", "Formation energy, not settled: 2.91 eV with the Fermi level in mid-gap (1.42 eV at the valence-band top and 1.19 eV at the conduction-band bottom), under the conditions of growth that favour the defect most, with chemical potentials, counted from the elements at 0 K, of −1.03 eV for N and −2.12 eV for O, in equilibrium with N₂ gas at 1000 K and 1 bar, solid PbO from the Materials Project and solid PbS from the Materials Project.", "At a charge of 0 the defect can capture an electron from the conduction-band bottom, which frees 2.27 eV. Its luminescence isn't settled, since its levels aren't, so these numbers are only for information. The atoms then move, by 5.6 amu^½ Å in mass-weighted distance, and give 0.82 eV to phonons, so the emission peaks at 1.45 eV. Of that relaxation, 0.25 eV is the correction for the cell's size, mostly for the ions' polarisation beyond it. The motion and its forces are only those within the cell. By the forces that set off that motion, the phonons' mean energy is 63 meV, and so the Huang–Rhys factor is 13. That makes the band 0.53 eV wide at half its height in the cold, and 0.58 eV at 300 K. The two states' parabolas cross 0.64 eV up, which is the classical barrier to capture without light. Any error in HSE06's gap passes into these energies.", "At a charge of −1 at least one starting structure didn't settle, or rearranged the whole cell, and is left out.", "At a charge of +1 and +3 it has moved so far that it is really an interstitial beside a vacancy. Only the nearest neighbours are listed, so longer bonds may be left out.", "The remaining notes are on the crystal's structure and ground state.", "The ground state's band edges weren't searched for again with spin–orbit coupling, so its gap with that may be too wide."]}, "run_times": {"this_property": ["Our DFT code, r²SCAN single point, 2 runs (56 atoms): 18 s (8 k-points) and 55 s (40 k-points) on 16 vCPUs (Intel Xeon).", "Our DFT code, HSE06 single point with band energies (56 atoms, 6 k-points, bands at 1 k-point): 5.1 min on 32 vCPUs (Intel Xeon).", "Our DFT code, r²SCAN single point with band energies (56 atoms, 24 k-points, bands at 4 k-points): 36 s on 16 vCPUs (Intel Xeon).", "Our DFT code, r²SCAN DFPT Γ-point phonons, permittivity and Born charges with their ground state (56 atoms, 16 k-points, further k-points of its own for the field's response): 11 min on 16 vCPUs (Intel Xeon).", "pydefect, finite-size charge corrections, 27 runs: 2 to 4 s each on 4 vCPUs, summing to 66 s.", "Its runs, timed or not, include those on the perfect crystal, and any on an element, but not those behind its hull of competing phases."]}}